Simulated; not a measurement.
{"formula": "CsAmTe4", "space_group": "P4/nbm", "property": "electric field gradients and quadrupole couplings", "method": {"name": "r²SCAN+rVV10", "program": "dft", "known_error": "In our tests on 74 crystals, none a known magnet or with a U, 83 quadrupole couplings lay typically 10% from the measured ones, but small ones can be far off, and in four salts with nearly degenerate d orbitals Fe's Mössbauer splittings were mostly 1.6 to 3 times too large."}, "notes": ["The gradients are for atoms at rest. Vzz is the tensor's principal value of largest size. A coupling is the size of eQVzz/h, for the isotope's tabulated quadrupole moment Q (Stone, IAEA, INDC(NDS)-0833, 2021).", "Spin–orbit coupling is left out, which can move the gradients at and beside Am and Te. In our tests it moved some heavy elements' by next to nothing, and Bi's in Bi₂Se₃ by over half.", "The gradients are those of the magnetic state, whose order, uneven filling of the orbitals or slight distortion can give a site a gradient or an asymmetry that the structure's symmetry forbids. Where it makes a site's atoms differ, the largest is given. An NQR line leaves out the hyperfine field of that order, which would split it.", "The remaining notes are on the crystal's structure and ground state.", "Nearly all the compounds of Am from which the hull is built are copies of like elements' compounds, so a missing competing phase is likelier than usual.", "A partly filled 5f shell has several states in r²SCAN, and a calculation can end in one that is up to 0.1 eV per atom above the lowest, with another gap and another ranking of the magnetic orders. In our tests, r²SCAN's volumes for metals with moments on americium ran from 4 to 15% too large. In our tests against measurement, r²SCAN bound trivalent americium too weakly, by about 0.8 eV for each Am atom, and tetravalent by 0.4. So it can make americium divalent where it really isn't.", "The ground state's moments on americium are the spins alone, without the orbital moments that spin–orbit coupling brings. In trivalent americium, the usual kind, the orbital moment cancels the spin, so americium may really have no moment.", "DFT can miss strong correlation in the 5f bands of americium, so the real states at the Fermi level may be quite different.", "r²SCAN+rVV10 can give a metal moments that are too large, or that the real one lacks, and can choose the wrong order."], "caution": "Some of these results are doubtful; see the notes after them.", "structure": {"origin_choice": 2, "cell": {"a": 6.842, "c": 9.683}, "sites": [["Cs", "2a", 0.25, 0.25, 0], ["Am", "2b", 0.25, 0.25, 0.5], ["Te", "8m", 0.1058, 0.8942, 0.2986]], "relaxed_in": "r²SCAN+rVV10", "starting_structure": "a guess, made by putting other elements into another crystal's structure, with its cell estimated from like compounds, by learned potentials and a fit to DFT's volumes"}, "values": {"sites": {"Cs": {"Vzz_1e21_V_per_m2": -6.62, "asymmetry": 0.05, "Vzz_axis": "along c", "isotope": "133Cs", "quadrupole_coupling_size_MHz": 0.549, "highest_NQR_line_MHz": 0.118}, "Am": {"Vzz_1e21_V_per_m2": null}, "Te": {"Vzz_1e21_V_per_m2": 66.3, "asymmetry": 0.46}}}, "ground_state": {"method": "r²SCAN+rVV10", "program": "dft", "energy_above_hull_meV_per_atom": 9, "magnetic_order": "antiferromagnetic", "kind_of_order_is_decided_in_this_method": false}, "notes_on_the_results": {"notes": ["In 10²¹ V/m², Vzz comes out as −3.78 (asymmetry 0.70) at Am. That isn't given as a value, since the f shell may be partly filled, and this calculation can't be relied on for which of its orbitals are filled.", "At Te, a coarser mesh of k-points may change the gradient by up to a quarter, or by 0.04 × 10²¹ V/m² where it is small.", "The remaining notes are on the crystal's structure and ground state.", "The magnetic order is undecided, since the lowest states are too close to rank with confidence.", "In its magnetic order, a distortion strains the crystal by up to 0.2%, which is averaged out in the structure that is given.", "Spin–orbit coupling takes the ground state's density of states at the Fermi level from 0.48 to 0.88 per eV per atom. So large a change may come from a sharp peak, and is then unreliable."]}, "run_times": {"this_property": ["r²SCAN+rVV10 single point with electric field gradients, 2 runs (24 atoms, spin-polarised): 2.1 min (96 k-points) and 3.2 min (250 k-points) on 16 vCPUs (Intel Xeon)."]}}